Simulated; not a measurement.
{"formula": "La2CoRu2", "space_group": "Immm", "property": "Mössbauer parameters", "of": {"nucleus": "99Ru"}, "method": {"name": "r²SCAN", "program": "dft", "known_error": "In our tests its isomer shifts missed 11 measured ones by 0.06 mm/s on average, of a range of 1.9."}, "notes": ["The parameters are for atoms at rest. Velocities are for the γ ray of 89.4 keV. The coupling is eQVzz, for the excited level's tabulated quadrupole moment Q of +231 mb (Stone, IAEA, INDC(NDS)-0833, 2021).", "The hyperfine field rests on the calculated magnetic order, leaves out its orbital and dipolar parts, which can be as large, and isn't given as a value. In our tests on two oxides, with parallel spins, it was 0.9 and 2.9 times the measured one.", "The isomer shift is against Ru metal, from the density at the nucleus by a straight line that is fitted to the measured shifts of 11 sites. Four of those are complex ions, which we calculated in salts of our own choice. We haven't compared this nucleus's calculated couplings with measured ones.", "The gradients are those of the magnetic state, whose order, uneven filling of the orbitals or slight distortion can give a site a gradient or an asymmetry that the structure's symmetry forbids.", "The remaining notes are on the crystal's structure and ground state.", "r²SCAN puts the magnetic metals Cr, Fe and Co too low in energy beside many of their compounds, so one that has been made can seem unstable, most of all where that element is among its competing phases.", "r²SCAN can give a metal moments that are too large, or that the real one lacks, and can choose the wrong order."], "structure": {"cell": {"a": 3.968, "b": 5.989, "c": 8.859}, "sites": [["La", "4i", 0, 0, 0.3025], ["Co", "2b", 0, 0.5, 0.5], ["Ru", "4g", 0, 0.2463, 0]], "relaxed_in": "r²SCAN", "starting_structure": "a calculated one from the Alexandria database"}, "values": {"sites": {"Ru": {"isomer_shift_mm_per_s": 0.09, "quadrupole_coupling_mm_per_s": -0.85, "Vzz_1e21_V_per_m2": -11.0, "asymmetry": 0.39, "Vzz_axis": "along b", "contact_hyperfine_field_T": null}}}, "ground_state": {"method": "r²SCAN", "program": "dft", "energy_above_hull_meV_per_atom": 86, "magnetic_order": "ferromagnetic"}, "notes_on_the_results": {"notes": ["At Ru the calculation gives a contact hyperfine field of −18.9 T, counted as positive along the crystal's net spin moment.", "By Löwdin's projections, Ru's d orbitals hold 7.51 electrons, and dxy + dx²−y² − (dxz + dyz)/2 − dz² is +0.10, with z along the axis of Vzz. These counts move charge from anions to cations, so they compare only between sites with like neighbours, and to about 0.03 electron. A positive imbalance makes Vzz more positive, but uneven p orbitals, which aren't counted, often outweigh it."]}, "run_times": {"this_property": ["r²SCAN single point with electric field gradients, 2 runs (5 atoms, spin-polarised): 48 s (1,944 k-points) and 89 s (4,608 k-points) on 16 vCPUs.", "r²SCAN single point (5 atoms, 864 k-points, spin-polarised): 86 s on 4 vCPUs (AMD EPYC).", "Together these used 42 vCPU-minutes."]}}